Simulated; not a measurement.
{"formula": "Lu(SeO3)Cl", "space_group": "Pnma", "property": "phonon spectrum", "method": {"name": "harmonic phonons by finite displacements in r²SCAN", "program": "The DFT code for the forces and phonopy 4.13 for the interpolation, with our own scripts for the force constants and sums", "known_error": "In our tests of r²SCAN on insulators without moments, the highest optical frequency at Γ, without any longitudinal shift, was typically 1.3% from the measured one (91 crystals) and the entropy at 298 K 1.2% (62), with nine in ten within about 6 and 4%, but one soft polar mode was 30% too low."}, "notes": ["The force constants are from frozen waves at 8 distinct wavevectors, on a superlattice that is at least 13 Å across.", "The LO–TO splitting is from Born charges and ε∞ found by perturbation theory with r²SCAN.", "The optical frequencies at Γ are without the shift of the longitudinal modes.", "The sums over the modes are given whether or not the crystal survives to each temperature, and leave out anharmonicity and thermal expansion.", "An instability between the calculated wavevectors could be missed, as could a weak one to a uniform strain.", "The Debye temperature is that of a Debye spectrum with the same mean frequency, and can lie far from the usual one, which rests on the sound waves.", "The dispersion's lines are in the reciprocal axes of the conventional cell, and run from Γ up to the wave that doubles the primitive cell. A point with * is interpolated, which is least sure for the lowest branches, and can make a real mode imaginary. At ζ = 0 the longitudinal modes have their shift for that direction.", "Wavevectors q are in the reciprocal axes of the conventional cell.", "The remaining notes are on the crystal's structure and ground state.", "The gap in r²SCAN is typically 20 to 30% too narrow, by our tests."], "structure": {"cell": {"a": 7.217, "b": 6.826, "c": 8.655}, "sites": [["Lu", "4c", 0.1006, 0.25, 0.0395], ["Se", "4c", 0.2103, 0.25, 0.6345], ["Cl", "4c", 0.4314, 0.25, 0.1863], ["O", "4c", 0.2514, 0.25, 0.8247], ["O", "8d", 0.139, 0.5716, 0.0696]], "relaxed_in": "r²SCAN", "starting_structure": "a calculated one from the Materials Project"}, "values": {"has_imaginary_modes": false, "highest_frequency_cm-1": 908, "optical_frequencies_at_gamma_cm-1": [45, 63, 67, 68, 71, 79, 82, 86, 86, 88, 96, 103, 104, 104, 107, 108, 112, 113, 124, 143, 144, 144, 145, 146, 150, 159, 182, 184, 191, 192, 201, 205, 214, 216, 231, 234, 243, 243, 248, 253, 258, 286, 301, 304, 313, 337, 342, 354, 358, 426, 435, 444, 446, 508, 522, 527, 535, 655, 656, 711, 714, 738, 769, 788, 838, 861, 872, 877, 878], "highest_longitudinal_frequency_at_gamma_cm-1": 908, "frequencies_at_zone_boundary_cm-1": {"q = (1/2, 0, 0)": [29, 29, 49, 49, 59, 59, 75, 75, 79, 79, 85, 85, 99, 99, 100, 100, 112, 112, 122, 122, 125, 125, 135, 135, 140, 140, 150, 150, 171, 171, 188, 188, 193, 193, 216, 216, 225, 225, 237, 237, 244, 244, 265, 265, 295, 295, 311, 311, 337, 337, 356, 356, 438, 438, 449, 449, 514, 514, 548, 548, 656, 656, 712, 712, 751, 751, 822, 822, 869, 869, 876, 876], "q = (1/2, 0, 1/2)": [32, 32, 38, 38, 76, 76, 78, 78, 84, 84, 85, 85, 90, 90, 103, 103, 108, 108, 109, 109, 129, 129, 134, 134, 151, 151, 151, 151, 166, 166, 189, 189, 194, 194, 207, 207, 230, 230, 240, 240, 251, 251, 252, 252, 303, 303, 303, 303, 339, 339, 356, 356, 441, 441, 444, 444, 519, 519, 533, 533, 656, 656, 712, 712, 764, 764, 816, 816, 874, 874, 879, 879], "q = (0, 0, 1/2)": [34, 34, 49, 49, 70, 70, 79, 79, 84, 84, 87, 87, 95, 95, 98, 98, 104, 104, 109, 109, 120, 120, 135, 135, 144, 144, 145, 145, 167, 167, 192, 192, 192, 192, 209, 209, 232, 232, 245, 245, 254, 254, 266, 266, 293, 293, 312, 312, 337, 337, 356, 356, 429, 429, 446, 446, 514, 514, 535, 535, 655, 655, 712, 712, 772, 772, 817, 817, 872, 872, 896, 896], "q = (0, 1/2, 1/2)": [46, 46, 59, 59, 71, 71, 79, 79, 92, 92, 94, 94, 96, 96, 109, 109, 114, 114, 126, 126, 128, 128, 132, 132, 150, 150, 155, 155, 157, 157, 162, 162, 202, 202, 218, 218, 226, 226, 236, 236, 246, 246, 247, 247, 299, 299, 314, 314, 355, 355, 360, 360, 428, 428, 445, 445, 510, 510, 525, 525, 701, 701, 730, 730, 766, 766, 804, 804, 867, 867, 888, 888], "q = (0, 1/2, 0)": [47, 47, 47, 47, 59, 59, 78, 78, 89, 89, 98, 98, 105, 105, 111, 111, 112, 112, 128, 128, 128, 128, 139, 139, 143, 143, 145, 145, 158, 158, 169, 169, 214, 214, 214, 214, 226, 226, 226, 226, 245, 245, 246, 246, 295, 295, 315, 315, 354, 354, 361, 361, 430, 430, 445, 445, 510, 510, 525, 525, 697, 697, 750, 750, 777, 777, 792, 792, 867, 867, 874, 874], "q = (1/2, 1/2, 1/2)": [57, 57, 57, 57, 69, 69, 69, 69, 97, 97, 97, 97, 103, 103, 103, 103, 125, 125, 125, 125, 136, 136, 136, 136, 141, 141, 141, 141, 167, 167, 167, 167, 213, 213, 213, 213, 226, 226, 226, 226, 244, 244, 244, 244, 307, 307, 307, 307, 356, 356, 356, 356, 440, 440, 440, 440, 518, 518, 518, 518, 711, 711, 711, 711, 787, 787, 787, 787, 874, 874, 874, 874], "q = (1/2, 1/2, 0)": [60, 60, 60, 60, 67, 67, 67, 67, 96, 96, 96, 96, 113, 113, 113, 113, 122, 122, 122, 122, 128, 128, 128, 128, 146, 146, 146, 146, 163, 163, 163, 163, 213, 213, 213, 213, 227, 227, 227, 227, 244, 244, 244, 244, 306, 306, 306, 306, 357, 357, 357, 357, 441, 441, 441, 441, 518, 518, 518, 518, 713, 713, 713, 713, 787, 787, 787, 787, 870, 870, 870, 870]}, "dispersion_cm-1": {"(ζ, 0, 0)": {"ζ = 0": [0, 0, 0, 45, 63, 67, 68, 71, 79, 82, 86, 86, 96, 99, 103, 104, 104, 107, 109, 112, 113, 124, 143, 144, 144, 145, 146, 151, 159, 182, 184, 191, 192, 205, 213, 216, 221, 234, 235, 243, 243, 248, 258, 270, 286, 301, 304, 313, 337, 342, 354, 358, 426, 444, 446, 455, 508, 527, 535, 560, 655, 656, 711, 714, 738, 769, 806, 838, 862, 872, 877, 878], "ζ = 1/4*": [14, 31, 32, 41, 64, 64, 70, 73, 76, 84, 86, 87, 91, 97, 101, 105, 106, 116, 117, 117, 119, 121, 138, 142, 145, 146, 146, 149, 160, 184, 185, 185, 191, 202, 215, 218, 220, 232, 234, 243, 244, 244, 261, 268, 288, 301, 305, 314, 337, 340, 355, 357, 430, 443, 447, 453, 510, 522, 540, 557, 655, 656, 711, 713, 741, 763, 812, 833, 864, 874, 875, 877], "ζ = 1/2": [29, 29, 49, 49, 59, 59, 75, 75, 79, 79, 85, 85, 99, 99, 100, 100, 112, 112, 122, 122, 125, 125, 135, 135, 140, 140, 150, 150, 171, 171, 188, 188, 193, 193, 216, 216, 225, 225, 237, 237, 244, 244, 265, 265, 295, 295, 311, 311, 337, 337, 356, 356, 438, 438, 449, 449, 514, 514, 548, 548, 656, 656, 712, 712, 751, 751, 822, 822, 869, 869, 876, 876]}, "(0, ζ, 0)": {"ζ = 0": [0, 0, 0, 45, 63, 67, 68, 71, 79, 82, 86, 86, 88, 96, 103, 104, 107, 108, 112, 113, 122, 124, 143, 144, 144, 145, 146, 150, 175, 182, 184, 191, 192, 201, 205, 213, 216, 231, 234, 243, 243, 248, 253, 258, 286, 301, 304, 323, 337, 354, 358, 358, 426, 435, 444, 446, 508, 522, 527, 535, 656, 711, 714, 738, 763, 769, 788, 838, 861, 872, 877, 878], "ζ = 1/4*": [20, 26, 57, 59, 65, 66, 70, 75, 80, 84, 89, 89, 93, 104, 105, 107, 112, 112, 112, 115, 126, 129, 133, 138, 142, 143, 154, 156, 165, 171, 176, 177, 203, 208, 210, 216, 219, 230, 230, 238, 243, 243, 249, 253, 290, 300, 308, 321, 344, 357, 358, 360, 427, 434, 444, 446, 508, 517, 525, 530, 670, 712, 727, 752, 763, 770, 785, 826, 862, 872, 874, 876], "ζ = 1/2": [47, 47, 47, 47, 59, 59, 78, 78, 89, 89, 98, 98, 105, 105, 111, 111, 112, 112, 128, 128, 128, 128, 139, 139, 143, 143, 145, 145, 158, 158, 169, 169, 214, 214, 214, 214, 226, 226, 226, 226, 245, 245, 246, 246, 295, 295, 315, 315, 354, 354, 361, 361, 430, 430, 445, 445, 510, 510, 525, 525, 697, 697, 750, 750, 777, 777, 792, 792, 867, 867, 874, 874]}, "(0, 0, ζ)": {"ζ = 0": [0, 0, 0, 45, 63, 68, 70, 71, 79, 82, 86, 86, 88, 96, 103, 104, 104, 107, 108, 113, 113, 124, 143, 144, 145, 146, 146, 150, 159, 182, 184, 191, 192, 201, 205, 214, 231, 234, 243, 243, 248, 253, 258, 282, 286, 301, 304, 313, 337, 342, 354, 358, 426, 435, 446, 446, 508, 522, 527, 542, 655, 656, 711, 714, 769, 788, 794, 838, 861, 877, 878, 908], "ζ = 1/4*": [19, 27, 42, 45, 63, 71, 76, 77, 79, 84, 84, 87, 88, 95, 97, 98, 103, 105, 109, 120, 122, 129, 131, 136, 138, 147, 150, 150, 161, 177, 184, 192, 192, 202, 204, 212, 231, 234, 244, 244, 249, 257, 257, 277, 288, 299, 307, 314, 337, 340, 355, 357, 427, 433, 446, 447, 510, 519, 530, 540, 655, 656, 711, 713, 768, 782, 802, 832, 866, 876, 884, 905], "ζ = 1/2": [34, 34, 49, 49, 70, 70, 79, 79, 84, 84, 87, 87, 95, 95, 98, 98, 104, 104, 109, 109, 120, 120, 135, 135, 144, 144, 145, 145, 167, 167, 192, 192, 192, 192, 209, 209, 232, 232, 245, 245, 254, 254, 266, 266, 293, 293, 312, 312, 337, 337, 356, 356, 429, 429, 446, 446, 514, 514, 535, 535, 655, 655, 712, 712, 772, 772, 817, 817, 872, 872, 896, 896]}}, "density_of_states": {"bin_width_cm-1": 50, "percent_of_modes": [3, 16, 18, 9, 14, 3, 6, 4, 6, 0, 6, 0, 0, 2, 3, 3, 2, 6, 0]}, "mean_frequency_cm-1": 308, "mean_frequency_by_element_cm-1": {"Lu": 128, "Se": 260, "Cl": 149, "O": 437}, "debye_temperature_of_the_mean_frequency_K": 591, "widest_gap_cm-1": 95, "branch_groups": [{"branches": 48, "range_cm-1": [0, 323], "kinetic_energy_percent": {"O": 32, "Cl": 25, "Lu": 25, "Se": 19}}, {"branches": 4, "range_cm-1": [337, 362], "kinetic_energy_percent": {"O": 92}}, {"branches": 4, "range_cm-1": [426, 455], "kinetic_energy_percent": {"O": 78, "Se": 20}}, {"branches": 4, "range_cm-1": [508, 560], "kinetic_energy_percent": {"O": 84, "Se": 16}}, {"branches": 8, "range_cm-1": [655, 838], "kinetic_energy_percent": {"O": 87, "Se": 12}}, {"branches": 4, "range_cm-1": [861, 908], "kinetic_energy_percent": {"O": 91}}], "zero_point_energy_meV_per_atom": 57.3, "vibrational_free_energy_meV_per_atom": {"50 K": 57, "100 K": 54, "200 K": 39, "298 K": 16, "600 K": -93, "1000 K": -293}, "vibrational_entropy_J_per_K_mol_atoms": {"50 K": 3.1, "100 K": 9.0, "200 K": 18.9, "298 K": 26.4, "600 K": 41.7, "1000 K": 53.9}, "isochoric_heat_capacity_J_per_K_mol_atoms": {"50 K": 5.7, "100 K": 11.5, "200 K": 17.2, "298 K": 20.0, "600 K": 23.3, "1000 K": 24.3}, "isochoric_specific_heat_at_298_K_J_per_g_K": 0.356, "mean_on_site_force_constant_N_per_m": {"Lu": 221, "Se": 545, "Cl": 58, "O": 244}, "rms_displacement_along_one_axis_at_298_K_Å": {"Lu": 0.085, "Se": 0.093, "Cl": 0.139, "O": 0.12}, "rms_displacement_along_one_axis_at_0_K_Å": {"Lu": 0.032, "Se": 0.04, "Cl": 0.064, "O": 0.064}, "rms_displacement_by_axis_at_298_K_Å": {"Lu": {"a": 0.098, "b": 0.076, "c": 0.08}, "Se": {"a": 0.092, "b": 0.094, "c": 0.094}, "Cl": {"a": 0.123, "b": 0.171, "c": 0.114}, "O": {"a": 0.131, "b": 0.107, "c": 0.12}}}, "ground_state": {"method": "r²SCAN", "program": "dft", "energy_above_hull_meV_per_atom": 0, "magnetic_order": "none"}, "notes_on_the_results": {"notes": ["The zone's boundary is listed only where a wave doubles the cell. The softest mode there has 52% of its kinetic energy on Lu, 24% on Se and 14% on O, and moves the atoms mostly along b."]}, "run_times": {"this_property": ["r²SCAN single point (24 atoms, 32 k-points): 21 s on 4 vCPUs (AMD EPYC).", "r²SCAN single point, 91 runs: from 9 s (24 atoms, 32 k-points) to 39 s (48 atoms, 16 k-points) on 16 vCPUs, summing to 33 min.", "r²SCAN DFPT permittivity and Born charges with their ground state (24 atoms, 24 k-points, further k-points of its own for the field's response): 33 s on 16 vCPUs (AMD EPYC).", "phonopy, phonon spectrum and thermal properties from given force constants (24 atoms): 7 s on 4 vCPUs (Intel Xeon).", "phonopy, phonon density of states from given force constants (24 atoms): 2 s on 4 vCPUs (Intel Xeon).", "phonopy, phonon dispersion from given force constants (24 atoms): 1 s on 4 vCPUs (Intel Xeon).", "Together these used 9.1 vCPU-hours."]}}